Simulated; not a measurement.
{"formula": "BaZn2Sb2", "space_group": "Pnma", "property": "electric field gradients and quadrupole couplings", "method": {"name": "r²SCAN+rVV10", "program": "dft", "known_error": "In our tests on 74 crystals, 83 quadrupole couplings of various elements lay typically 10% from the measured ones, and within 25% four times in five, though small ones can be far off."}, "notes": ["The gradients are for atoms at rest. Vzz is the tensor's principal value of largest size. A coupling is the size of eQVzz/h, for the isotope's tabulated quadrupole moment Q (Stone, IAEA, INDC(NDS)-0833, 2021). A site's number counts its element's sites in the structure's order.", "Spin–orbit coupling is left out, which can move the gradients at and beside Sb. In our tests it moved some heavy elements' by next to nothing, and Bi's in Bi₂Se₃ by over half."], "caution": "Some of these results are doubtful; see the notes after them.", "values": {"sites": {"Ba": {"Vzz_1e21_V_per_m2": -2.91, "asymmetry": 0.91, "isotope": "137Ba", "quadrupole_coupling_size_MHz": 16.6, "highest_NQR_line_MHz": 9.38}, "Zn1": {"Vzz_1e21_V_per_m2": 3.09, "asymmetry": 0.54, "isotope": "67Zn", "quadrupole_coupling_size_MHz": 9.12, "highest_NQR_line_MHz": 2.6}, "Zn2": {"Vzz_1e21_V_per_m2": -1.25, "asymmetry": 0.0, "isotope": "67Zn", "quadrupole_coupling_size_MHz": 3.68, "highest_NQR_line_MHz": 1.1}, "Sb1": {"Vzz_1e21_V_per_m2": 7.12, "asymmetry": 0.75, "Vzz_axis": "along a (towards a neighbouring Zn)", "isotope": "121Sb", "quadrupole_coupling_size_MHz": 93.5, "highest_NQR_line_MHz": 25.8}, "Sb2": {"Vzz_1e21_V_per_m2": -11.4, "asymmetry": 0.63, "Vzz_axis": "at 80° to its shortest bond (to Zn)", "isotope": "121Sb", "quadrupole_coupling_size_MHz": 150, "highest_NQR_line_MHz": 42.2}}}, "structure": {"cell": {"a": 10.523, "b": 4.495, "c": 11.578}, "sites": [["Ba", "4c", 0.2452, 0.25, 0.1775], ["Zn", "4c", 0.0516, 0.25, 0.8801], ["Zn", "4c", 0.0975, 0.25, 0.4513], ["Sb", "4c", 0.3501, 0.25, 0.4628], ["Sb", "4c", 0.476, 0.25, 0.8385]], "relaxed_in": "r²SCAN+rVV10", "starting_structure": "a calculated one from the Materials Project"}, "ground_state": {"method": "r²SCAN+rVV10", "program": "dft", "energy_above_hull_meV_per_atom": 0, "magnetic_order": "none"}, "notes_on_the_results": {"notes": ["By Löwdin's projections, Sb1's p orbital along the axis of Vzz holds 1.42 electrons, and the two across it 1.44 each on average; Sb2's p orbital along the axis of Vzz holds 1.47 electrons, and the two across it 1.44 each on average. These counts move charge from anions to cations, so they compare only between sites with like neighbours, and to about 0.03 electron. In our tests an imbalance of under 0.2 electron followed the gradient poorly.", "Where the asymmetry is near 1, Vzz's sign and axis say little.", "The remaining notes are on the crystal's structure and ground state.", "Learned potentials relaxed some other structures of this formula and put them higher, and DFT didn't calculate them, so one may still be lower.", "In r²SCAN+rVV10, a gap as narrow as this crystal's is often half the real one, or less."]}, "run_times": {"this_property": ["r²SCAN+rVV10 single point with electric field gradients, 2 runs (20 atoms): 28 s (192 k-points) and 40 s (352 k-points) on 16 vCPUs (AMD EPYC).", "r²SCAN+rVV10 single point (20 atoms, 192 k-points): 35 s on 16 vCPUs (AMD EPYC).", "Together these used 27 vCPU-minutes."]}}